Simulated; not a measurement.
{"formula": "Mg2Ge3O8", "space_group": "C2/m", "property": "point defect", "of": {"defect": "Li on Mg's site"}, "method": {"name": "HSE06 supercell at one k-point, with the atoms held where r²SCAN left them after a search in PBEsol, and corrected for its size", "program": "VASP 6.6.1, with our DFT code for the band gap and the permittivities, and pydefect 0.10.1 for the correction", "known_error": "Only two deep acceptors' levels were checked, which were 0.06 and 0.13 eV deeper than measured; it binds localised holes less deeply than our study in r²SCAN, by up to 2 eV in the widest gaps."}, "notes": ["Charges from +3 to −1 were calculated, in a supercell of 78 atoms whose images lie 9.8 Å apart. There, at one mean-value k-point, away from Γ, VASP relaxed 14 defect structures with PBEsol, and then, with r²SCAN, the best at each charge that the defect held. A relaxation stops, often at its first step in the second functional, once it is predicted to gain under 4 meV more in the first or 8 meV in the second, and that gain is counted. One that runs out of steps may have up to 50 meV left. The size correction (after Kumagai and Oba) uses a static permittivity of 7.5 to 10.8 by axis.", "This Li has no valence electron left to give once the defect's charge is −1, so at +1 the further holes are on the host's atoms. Only the nearest neighbours are listed, so longer bonds may be left out.", "The remaining notes are on the crystal's structure and ground state.", "The gap in r²SCAN is typically 20 to 30% too narrow, by our tests."], "caution": "Some of these results are doubtful; see the notes after them.", "structure": {"cell": {"a": 9.912, "b": 5.691, "c": 4.882, "beta": 102.67}, "sites": [["Mg", "4i", 0.2874, 0, 0.8953], ["Ge", "2a", 0, 0, 0], ["Ge", "4h", 0, 0.2603, 0.5], ["O", "4i", 0.0999, 0, 0.3728], ["O", "4i", 0.3946, 0, 0.5992], ["O", "8j", 0.1135, 0.2262, 0.8697]], "relaxed_in": "r²SCAN", "starting_structure": "a calculated one from the Alexandria database"}, "values": {"host_band_gap_eV": 5.32, "stable_charges": [1, 0, -1], "further_charges_may_be_stable": true, "transition_levels": [{"charges": "+1/0", "above_valence_band_eV": 0.28, "below_conduction_band_eV": 5.04}, {"charges": "0/-1", "above_valence_band_eV": 1.05, "below_conduction_band_eV": 4.26}]}, "ground_state": {"method": "r²SCAN", "program": "our DFT code", "energy_above_hull_meV_per_atom": 37, "magnetic_order": "none"}, "notes_on_the_results": {"notes": ["VASP then ran HSE06 on three of the defect's structures and on the perfect cell, with the atoms held. Those are the states that were stable in r²SCAN or might become so, and the hybrid hasn't tested any other charge. The valence-band top is the perfect cell's highest level, moved by r²SCAN's step from its k-point to the true top, and the gap of 5.3 eV is HSE06's by our DFT code.", "As the Fermi level rises through the gap, the defect's charge goes from +1 to 0, then −1. (+1/0) lies 0.28 eV above the valence-band top and 5.04 eV below the conduction-band bottom. (0/−1) lies 1.05 eV above the valence-band top and 4.26 eV below the conduction-band bottom.", "Counting from the valence-band top, the study from r²SCAN's energies, in the same gap, has (0/−1) at 1.66 eV. That study's energy at a charge of 0 isn't plain r²SCAN's, whose self-interaction tends to spread a carrier. The trapped hole's energy is taken from its orbital, as calculated in the same structure without that carrier.", "At a charge of −1, it has 5 O at 1.94 to 2.22 Å, where Mg had 5 O at 1.97 to 2.13 Å. At a charge of 0, with one unpaired electron and 79% of the atoms' spin on one O, it has 5 O at 2.01 to 2.15 Å, where Mg had 5 O at 1.97 to 2.13 Å. At a charge of +1, it has 5 O at 1.96 to 2.21 Å, where Mg had 5 O at 1.97 to 2.13 Å, and 2 O atoms have moved 0.6 to 0.7 Å off their sites, and two O have formed a bond of 1.55 Å.", "With self-interaction taken out, the study in r²SCAN traps a hole 1.66 eV from the valence-band top, at a charge of 0. Methods can differ by half an eV or more on such a carrier, even on one structure.", "No starting structure put a second hole into the first one's distortion, so a state with two may lie lower than any here, which would deepen its level or add one.", "In the study in r²SCAN, the last hole at a charge of +1 is bound hardly more deeply, if at all, than one that traps itself in the perfect crystal, which gains 0.92 eV with its self-interaction avoided. So it may belong or pass to the host, and that charge may not be stable. HSE06 often makes so wide a gap too narrow, by a few tenths of an eV or, in the widest, by over 2 eV, so levels may lie further from one edge or both than is given, and one just inside the true gap may be missed."]}, "run_times": {"this_property": ["Our DFT code, r²SCAN single point (13 atoms, 64 k-points): 5 s on 4 vCPUs (AMD EPYC 9R45).", "Our DFT code, HSE06 single point with band energies (13 atoms, 48 k-points, bands at 1 k-point): 29 s on 16 vCPUs (AMD EPYC).", "Our DFT code, r²SCAN single point with band energies (13 atoms, 150 k-points, bands at 4 k-points): 8 s on 4 vCPUs (Intel Xeon Platinum 8488C).", "Our DFT code, r²SCAN DFPT Γ-point phonons, permittivity and Born charges with their ground state (13 atoms, 64 k-points, further k-points of its own for the field's response): 82 s on 4 vCPUs (Intel Xeon Platinum 8259CL).", "pydefect, finite-size charge corrections, 25 runs: 2 to 3 s each on 4 vCPUs (AMD EPYC), summing to 54 s.", "Its runs, timed or not, include those on the perfect crystal, and the semilocal search for the defect's structures."]}}